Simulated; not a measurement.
{"series": "Knocking Si, kicked with any ligands of its own, off bare Si(100), with buckled dimers (p(2×2)), along the normal, after a modification (added Cl)", "what_changes": "the coverage, and with it the site", "about": "These values are gathered from the members' own records, and the series may have further members that aren't given here. A pair of members is compared in the methods that have both. The methods disagree on it if two put it in opposite orders, each by more than any stated margin, and it's otherwise too close to tell if one is within that margin. Signs are counted likewise. A percentage is null where the mean size is within the margin. Agreement between methods doesn't show that they're right.", "quantities": [{"quantity": "the least kick that takes it off, in eV", "methods_and_checks": ["Molecular dynamics in r²SCAN in VASP, on few k-points, with each threshold found to within 3%. Where surfaces are compared, each has one site, chosen for its few bonds to the host, and beside a foreign atom if any is. It needn't be the easiest site. A group's atoms all get the same velocity, and the threshold for a recoil of just one of them could be quite different. A sample was searched again in other functionals. Three thresholds in r²SCAN were checked against electron-beam damage. A threshold's largest part is the energy to free an atom, which was checked by 24 elements' cohesive energies, without zero-point or spin–orbit terms. In r²SCAN those are a mean of 0.36 eV (6%) off, and the differences between elements 0.51 eV (25%), of which 94% have the right sign. The three thresholds meet the marks that were set beforehand, but those differences miss theirs, of 20%, so a comparison between elemental solids is rough."], "members": [{"member": "none: Si from atom 49, with 3 bonds to Si", "note": "After a weaker kick it comes back while moving fast sideways, and might then bounce off.", "r²SCAN": 8.03}, {"member": "2 in the cell, or 1.7 per nm²: SiCl from atom 71, with 3 bonds to Si", "note": "After a weaker kick it comes back while moving fast sideways, and might then bounce off.", "r²SCAN": 8.98}, {"member": "4 in the cell, or 3.4 per nm²: SiCl from atom 65, with 3 bonds to Si", "r²SCAN": 8.92}, {"member": "6 in the cell, or 5.1 per nm²: SiCl from atom 67, with 3 bonds to Si", "r²SCAN": 9.04}, {"member": "8 in the cell, or 6.8 per nm²: SiCl from atom 64, with 3 bonds to Si", "r²SCAN": 9.3}, {"member": "10 in the cell, or 8.5 per nm²: SiCl₃ from atom 68, with 1 bond to Si", "note": "Its own record lists doubts.", "r²SCAN": 3.29}, {"member": "12 in the cell, or 10.2 per nm²: SiCl₃ from atom 68, with 1 bond to Si", "r²SCAN": 3.23}, {"member": "16 in the cell, or 13.5 per nm²: SiCl₃ from atom 51, with 1 bond to Si", "note": "Si₂Cl₅ leaves. Its own record lists doubts.", "r²SCAN": 3.36}]}, {"quantity": "the frozen removal energy, in eV", "methods_and_checks": ["In VASP, on few k-points. The energy to take the kicked atoms far away with every atom frozen, theirs and the slab's, as single points on the r²SCAN structure. The slab and the free atoms are each neutral, and each the lowest that a few starting spins led to. The other methods start from r²SCAN's electronic states, and only rVV10 has long-range dispersion. Nothing relaxes, so it's more than a desorption energy. It can't be measured."], "members": [{"member": "none: Si from atom 49, with 3 bonds to Si", "r²SCAN": 6.34, "r²SCAN+rVV10": 6.47, "PBEsol": 6.44, "RPBE": 5.76, "HSE06": 6.47}, {"member": "2 in the cell, or 1.7 per nm²: SiCl from atom 71, with 3 bonds to Si", "r²SCAN": 6.02, "r²SCAN+rVV10": 6.24, "PBEsol": 5.87, "RPBE": 5.16, "HSE06": 6.2}, {"member": "4 in the cell, or 3.4 per nm²: SiCl from atom 65, with 3 bonds to Si", "r²SCAN": 6.05, "r²SCAN+rVV10": 6.28, "PBEsol": 5.92, "RPBE": 5.18, "HSE06": 6.13}, {"member": "6 in the cell, or 5.1 per nm²: SiCl from atom 67, with 3 bonds to Si", "r²SCAN": 6.15, "r²SCAN+rVV10": 6.39, "PBEsol": 6.04, "RPBE": 5.28, "HSE06": 6.21}, {"member": "8 in the cell, or 6.8 per nm²: SiCl from atom 64, with 3 bonds to Si", "r²SCAN": 6.24, "r²SCAN+rVV10": 6.5, "PBEsol": 6.16, "RPBE": 5.38, "HSE06": 6.27}, {"member": "10 in the cell, or 8.5 per nm²: SiCl₃ from atom 68, with 1 bond to Si", "note": "Its own record lists doubts.", "r²SCAN": 2.62, "r²SCAN+rVV10": 3.01, "PBEsol": 2.72, "RPBE": 1.91, "HSE06": 2.52}, {"member": "12 in the cell, or 10.2 per nm²: SiCl₃ from atom 68, with 1 bond to Si", "r²SCAN": 2.59, "r²SCAN+rVV10": 2.94, "PBEsol": 2.67, "RPBE": 1.94, "HSE06": 2.49}, {"member": "16 in the cell, or 13.5 per nm²: SiCl₃ from atom 51, with 1 bond to Si", "note": "Its own record lists doubts.", "r²SCAN": 2.68, "r²SCAN+rVV10": 3.03, "PBEsol": 2.75, "RPBE": 2.05, "HSE06": 2.57}], "agreement": {"margin": 0.1, "all methods": {"on_each_member's_sign": {"agree": 8, "disagree": 0}, "on_each_pair's_order": {"agree": 18, "disagree": 0, "too_close_to_tell": 10}}, "r²SCAN+rVV10 against r²SCAN": {"on_each_member's_sign": {"agree": 8, "disagree": 0}, "on_each_pair's_order": {"agree": 20, "disagree": 0, "too_close_to_tell": 8}, "mean_difference": 0.271, "mean_absolute_difference_as_percent_of_the_mean_size": 5.6, "mean_absolute_difference_in_changes_between_members_as_percent_of_their_mean_size": 5.2}, "PBEsol against r²SCAN": {"on_each_member's_sign": {"agree": 8, "disagree": 0}, "on_each_pair's_order": {"agree": 21, "disagree": 0, "too_close_to_tell": 7}, "mean_difference": -0.015, "mean_absolute_difference_as_percent_of_the_mean_size": 2.1, "mean_absolute_difference_in_changes_between_members_as_percent_of_their_mean_size": 6.6}, "RPBE against r²SCAN": {"on_each_member's_sign": {"agree": 8, "disagree": 0}, "on_each_pair's_order": {"agree": 21, "disagree": 0, "too_close_to_tell": 7}, "mean_difference": -0.754, "mean_absolute_difference_as_percent_of_the_mean_size": 15.6, "mean_absolute_difference_in_changes_between_members_as_percent_of_their_mean_size": 7.3}, "HSE06 against r²SCAN": {"on_each_member's_sign": {"agree": 8, "disagree": 0}, "on_each_pair's_order": {"agree": 19, "disagree": 0, "too_close_to_tell": 9}, "mean_difference": 0.0212, "mean_absolute_difference_as_percent_of_the_mean_size": 2.0, "mean_absolute_difference_in_changes_between_members_as_percent_of_their_mean_size": 6.8}}}]}